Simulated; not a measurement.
{"material": "amorphous Si₆₅B₂₁Mg₁₄ oxide", "family": "silicate glasses and oxynitrides", "design": {"base": "Si", "second": "B", "second_percent": 21, "third": "Mg", "third_percent": 14, "fourth": null, "fourth_percent": 0, "nitrogen": 0}, "nominal_atomic_percent": {"B": 7.62, "Mg": 5.08, "O": 63.7, "Si": 23.59}, "method": "One cell of this glass, which learned potentials quenched from the melt and DFT then relaxed. One cell's values scatter about the glass's. Springs kept the hot anions from pairing. So fast a quench leaves more disorder than a real glass has, and the composition may really crystallise or unmix. VASP then calculated the cells in r²SCAN+rVV10 at one k-point, without spin. A cell counts as relaxed if no force is over 0.15 eV/Å. A learned potential proposes how the ions follow a strain or a field, and directions in which it slides are pinned. That can leave one cell's modulus a fifth too high. The moduli are Voigt's averages, an upper bound. Neighbours are counted within 1.32 times the cation's usual distance to its three nearest anions, and their means are over the cations. The mean bond length averages each kind of bond's median. The formation energy is from the elements' crystals and molecules, whose runs had their own cutoff and k-meshes, with no correction. The electrons' responses are plain r²SCAN's. The spectrum is of independent electrons on a finer mesh, with the empty bands raised by HSE06's shift. Tauc's line is fitted where α is 30,000 to 200,000 per cm, and no gap is given where it ends well below the cells' lowest transitions. The index is at 633 nm, from ε∞ in a finite field, with that spectrum's dispersion.", "check_against_measurements": {"summary": "Against measurements on dense films and bulk glasses of oxides and oxynitrides, this method's mean error, and its root-mean-square error in a change, were: density 1% low and 5% (45 cases); Young's modulus 18% low and 21% (29 cases); index 1% high and 3% (34 cases); dielectric constant κ 3% low and 37% (76 cases); Tauc gap 13% low and 23% (31 cases, and 1 with no value). Over amorphous materials of all sorts, they were 1% high and 2% for 50 bond lengths, and 1% high and 13% for 53 coordination numbers. No formation energy or thermal conductivity was compared.", "properties": {"density": {"bar": "met", "least_change_taken_as_resolved": "12%"}, "Young's modulus": {"bar": "missed, with an error in a change of 21% (23% among films), against a bar of 11% and 64% for predicting no change", "least_change_taken_as_resolved": "26%"}, "refractive index": {"bar": "missed, with an error in a change of 4.1% among films, against a bar of 3.5% and 19% for predicting no change", "least_change_taken_as_resolved": "7%"}, "dielectric constant κ": {"bar": "missed, with an error in a change of 37% (45% among films), against a bar of 15% and 90% for predicting no change", "least_change_taken_as_resolved": "57%"}, "Tauc gap": {"bar": "missed, with an error in a change of 23%, against a bar of 9% and 39% for predicting no change", "least_change_taken_as_resolved": "26%"}, "mean bond length": {"bar": "missed, with an error in a change of 2.7% among films, against a bar of 2% and 22% for predicting no change", "least_change_taken_as_resolved": "4%"}, "mean coordination number": {"bar": "missed, with an error in a change of 13% (15% among films), against a bar of 10% and 69% for predicting no change", "least_change_taken_as_resolved": "17%"}}}, "atoms_in_the_cell": {"B": 8, "Mg": 5, "O": 65, "Si": 24}, "density_g_per_cm3": 2.271, "youngs_modulus_gpa": 59.0, "mean_coordination": 3.865, "mean_bond_length_angstrom": 1.64, "formation_energy_ev_per_atom": -2.874, "static_dielectric_constant": 4.478, "refractive_index": 1.491, "tauc_gap_ev": 7.286, "bulk_modulus_gpa": 40.955, "shear_modulus_gpa": 23.414, "electronic_dielectric_constant": 2.199, "hse06_gap_between_levels_at_gamma_ev": 6.106, "failures": [], "structure_from_the_learned_potential": {"cubic_cell_side_angstrom": 11.194, "positions_angstrom": {"B": [[5.986, 6.303, 10.355], [9.092, 0.644, 3.12], [2.153, 4.642, 5.452], [4.027, 3.704, 0.581], [2.051, 7.045, 5.251], [11.073, 6.439, 1.247], [2.064, 8.609, 7.246], [5.898, 4.375, 1.998]], "Mg": [[1.634, 8.739, 2.676], [10.939, 7.099, 3.899], [0.819, 0.305, 4.043], [1.903, 0.823, 7.319], [4.062, 6.926, 7.666]], "O": [[9.686, 10.039, 5.63], [7.557, 5.888, 4.232], [3.639, 9.317, 10.735], [8.215, 10.834, 3.519], [10.378, 0.472, 0.104], [0.721, 8.646, 7.75], [3.451, 4.048, 10.589], [0.246, 5.453, 0.347], [0.788, 4.902, 8.997], [0.419, 0.66, 5.954], [4.123, 11.051, 8.798], [1.942, 2.578, 8.053], [5.345, 3.965, 0.785], [10.671, 2.721, 1.641], [2.349, 10.228, 3.877], [9.201, 9.431, 1.01], [4.678, 2.122, 3.923], [3.304, 3.123, 1.568], [6.547, 0.946, 8.659], [10.386, 0.509, 3.224], [5.499, 7.554, 4.021], [1.374, 7.897, 4.492], [1.503, 1.419, 0.72], [8.484, 1.84, 2.665], [5.81, 5.692, 2.241], [6.49, 3.521, 2.863], [9.032, 1.281, 6.454], [2.44, 7.388, 6.53], [3.037, 8.516, 8.417], [5.455, 7.742, 6.693], [5.393, 0.766, 10.988], [7.149, 5.702, 10.626], [10.837, 9.335, 10.182], [0.639, 9.805, 1.453], [9.369, 4.426, 3.043], [0.722, 6.99, 2.133], [3.665, 0.443, 1.69], [7.023, 1.741, 4.811], [2.847, 3.487, 5.187], [8.365, 3.745, 0.786], [9.495, 4.929, 9.87], [7.298, 9.017, 5.159], [11.125, 2.934, 10.385], [5.496, 9.744, 1.242], [6.083, 9.72, 9.847], [2.126, 1.745, 3.368], [7.514, 3.228, 9.643], [7.038, 2.933, 7.085], [9.726, 6.844, 1.324], [1.239, 4.646, 6.454], [5.115, 5.819, 9.36], [1.66, 10.641, 9.111], [5.075, 3.14, 8.764], [8.73, 3.716, 5.405], [3.177, 0.824, 5.609], [10.438, 10.86, 8.037], [6.166, 0.871, 2.325], [9.469, 8.499, 3.505], [4.722, 9.793, 5.127], [10.069, 5.962, 5.048], [2.414, 9.868, 6.555], [7.42, 7.703, 2.196], [2.445, 5.786, 4.786], [5.59, 7.428, 11.009], [3.211, 4.944, 8.095]], "Si": [[8.633, 9.609, 4.485], [6.233, 2.023, 3.447], [8.948, 8.138, 1.935], [1.703, 4.123, 7.917], [5.23, 8.98, 11.034], [6.612, 6.71, 3.221], [10.186, 0.14, 6.488], [11.178, 1.849, 0.387], [6.573, 2.565, 8.548], [10.632, 10.069, 0.462], [11.03, 4.562, 10.243], [5.747, 8.502, 5.344], [8.941, 5.036, 4.496], [4.244, 4.416, 9.229], [3.217, 10.345, 5.219], [8.135, 4.406, 10.536], [5.2, 0.154, 1.298], [3.102, 9.873, 9.302], [0.224, 9.798, 8.766], [8.001, 2.4, 5.912], [3.245, 2.091, 4.562], [2.638, 1.67, 1.794], [9.195, 3.185, 2.066], [5.575, 0.045, 9.542]]}}, "structure_relaxed_by_dft": {"cubic_cell_side_angstrom": 11.201, "positions_angstrom": {"B": [[5.987, 6.309, 10.362], [9.109, 0.655, 3.134], [2.158, 4.632, 5.444], [4.022, 3.705, 0.58], [2.041, 7.049, 5.257], [11.091, 6.442, 1.242], [2.068, 8.614, 7.251], [5.896, 4.364, 2.003]], "Mg": [[1.625, 8.742, 2.676], [10.936, 7.106, 3.901], [0.819, 0.304, 4.048], [1.908, 0.82, 7.316], [4.062, 6.932, 7.674]], "O": [[9.689, 10.048, 5.635], [7.558, 5.9, 4.226], [3.65, 9.326, 10.747], [8.226, 10.857, 3.538], [10.37, 0.476, 0.112], [0.722, 8.652, 7.757], [3.455, 4.066, 10.591], [0.25, 5.456, 0.338], [0.782, 4.891, 8.994], [0.425, 0.657, 5.955], [4.127, 11.057, 8.809], [1.958, 2.569, 8.063], [5.345, 3.938, 0.797], [10.679, 2.73, 1.648], [2.348, 10.232, 3.874], [9.183, 9.452, 1.005], [4.683, 2.097, 3.91], [3.283, 3.125, 1.558], [6.545, 0.95, 8.651], [10.406, 0.494, 3.2], [5.501, 7.568, 4.001], [1.363, 7.91, 4.5], [1.496, 1.394, 0.734], [8.504, 1.872, 2.717], [5.811, 5.689, 2.231], [6.491, 3.525, 2.884], [9.051, 1.292, 6.447], [2.439, 7.389, 6.534], [3.049, 8.522, 8.422], [5.443, 7.735, 6.674], [5.403, 0.776, 10.994], [7.139, 5.686, 10.641], [10.826, 9.343, 10.188], [0.616, 9.789, 1.452], [9.396, 4.459, 3.049], [0.729, 6.98, 2.146], [3.683, 0.452, 1.694], [7.013, 1.741, 4.838], [2.876, 3.494, 5.171], [8.361, 3.755, 0.812], [9.495, 4.917, 9.888], [7.303, 9.014, 5.153], [11.134, 2.931, 10.402], [5.506, 9.757, 1.251], [6.097, 9.734, 9.862], [2.126, 1.739, 3.373], [7.519, 3.203, 9.682], [7.074, 2.956, 7.108], [9.746, 6.868, 1.312], [1.24, 4.615, 6.447], [5.112, 5.836, 9.36], [1.657, 10.639, 9.123], [5.089, 3.161, 8.76], [8.726, 3.72, 5.382], [3.18, 0.821, 5.61], [10.443, 10.867, 8.041], [6.198, 0.879, 2.319], [9.469, 8.51, 3.498], [4.728, 9.802, 5.123], [10.069, 5.985, 5.07], [2.421, 9.876, 6.559], [7.428, 7.698, 2.183], [2.428, 5.789, 4.786], [5.601, 7.437, 11.02], [3.206, 4.944, 8.09]], "Si": [[8.637, 9.614, 4.487], [6.248, 2.021, 3.456], [8.95, 8.149, 1.924], [1.705, 4.114, 7.918], [5.244, 8.988, 11.048], [6.61, 6.712, 3.206], [10.195, 0.142, 6.492], [11.184, 1.846, 0.397], [6.585, 2.571, 8.56], [10.62, 10.077, 0.459], [11.036, 4.559, 10.246], [5.746, 8.505, 5.333], [8.945, 5.056, 4.503], [4.245, 4.428, 9.229], [3.219, 10.349, 5.218], [8.131, 4.4, 10.559], [5.218, 0.165, 1.299], [3.107, 9.877, 9.313], [0.218, 9.8, 8.774], [8.009, 2.409, 5.918], [3.255, 2.087, 4.558], [2.64, 1.667, 1.797], [9.209, 3.209, 2.083], [5.583, 0.05, 9.547]]}}, "run_times": ["melt and quench on the learned potential PET-MAD-S 1.6 (with VASP's single points, to correct its pressure), 6 runs (99 to 102 atoms): 3,308 to 6,121 s each on 4 vCPUs (AMD EPYC, Intel Xeon).", "r²SCAN+rVV10 relaxation in VASP, 6 runs (99 to 102 atoms): 188 to 1,030 s each on 16 vCPUs (AMD EPYC, Intel Xeon).", "r²SCAN response to a field in VASP, 4 runs (102 atoms): 764 to 1,784 s each on 16 vCPUs (AMD EPYC, Intel Xeon).", "r²SCAN response to a field in VASP (again, by damped steps, as the Born charges had missed their sum rule), 4 runs (102 atoms): 1,750 to 2,620 s each on 16 vCPUs (AMD EPYC, Intel Xeon).", "r²SCAN+rVV10 force constants in VASP, 4 runs (102 atoms): 418 to 1,044 s each on 16 vCPUs (AMD EPYC, Intel Xeon).", "r²SCAN+rVV10 elastic constants in VASP, 6 runs (99 to 102 atoms): 575 to 1,376 s each on 16 vCPUs (AMD EPYC, Intel Xeon).", "HSE06 levels in VASP, 4 runs (102 atoms): 108 to 202 s each on 16 vCPUs (AMD EPYC, Intel Xeon).", "r²SCAN optical spectrum in VASP, 4 runs (102 atoms): 400 to 814 s each on 16 vCPUs (AMD EPYC, Intel Xeon)."]}